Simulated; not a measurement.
{"formula": "Ba2MgWO6", "space_group": "Fm-3m", "property": "lattice thermal conductivity", "of": {"temperature_K": 300}, "method": {"name": "the phonons' Boltzmann equation with three-phonon, four-phonon and isotope scattering, and wave-like tunnelling between branches, on forces from r²SCAN", "program": "The DFT code, phono3py 4.13 and FourPhonon 1.3, with our own scripts for the force constants", "known_error": "In our test of r²SCAN near 300 K on 44 crystals that are bonded in three dimensions, it lay typically 13% above single crystals' measured values and 50% above polycrystals', and one in ten was off by a factor of 2."}, "notes": ["The conductivity is a mean over directions, for the perfect lattice as it is at 0 K, whether or not that survives to this temperature.", "The force constants were fitted to the forces in 52 randomly displaced supercells, with Born charges found by perturbation theory with r²SCAN.", "The strongest bonds set the cubic forces' share, which says little of a loosely held atom.", "The carriers' medians are weighted by the heat that each mode carries, and that of the free path needn't be the product of the other two. These medians follow whichever modes still carry the heat, so more scattering can raise them.", "Branches are counted from the lowest at each wavevector.", "The phonons' mesh has 729 wavevectors, and a listed mode's share of the heat is that of all its equivalent wavevectors together. The modes nearest Γ also stand for the longer waves that the mesh misses, so their shares, and those of the lowest frequencies, depend on the mesh.", "Tunnelling between branches is in the conductivity, and is left out of the shares of the heat and of the medians.", "The grains' walls are taken to scatter every phonon.", "Wavevectors q are in the reciprocal axes of the conventional cell.", "The values leave out spin–orbit coupling.", "The remaining notes are on the crystal's structure and ground state.", "In a wide-gap oxide of Ti, V, Nb, Ta, Mo or W, the gap in r²SCAN is typically 0 to 15% below the measured edge of absorption, by our tests."], "structure": {"cell": {"a": 8.113}, "sites": [["Ba", "8c", 0.25, 0.25, 0.25], ["Mg", "4a", 0, 0, 0], ["W", "4b", 0.5, 0.5, 0.5], ["O", "24e", 0.262, 0, 0]], "relaxed_in": "r²SCAN", "starting_structure": "a measured one from the Crystallography Open Database"}, "values": {"conductivity_W_per_m_K": 7.6, "isotopically_pure_conductivity_W_per_m_K": 7.6, "conductivity_in_100_nm_grains_W_per_m_K": 5.1, "frequency_below_which_heat_is_carried_in_100_nm_grains_cm-1": {"50%": 86, "90%": 345}, "percent_of_heat_by_the_lowest_three_branches_in_100_nm_grains": 57, "lattice_thermal_diffusivity_mm2_per_s": 3.1, "isochoric_heat_capacity_MJ_per_m3_K": 2.48, "heat_carriers": {"median_free_path_nm": 38, "median_speed_km_per_s": 3.0, "median_lifetime_ps": 14, "percent_of_heat_capacity_that_carries_half_the_heat": 1.0}, "frequency_below_which_heat_is_carried_cm-1": {"50%": 73, "90%": 288}, "percent_of_heat_by_frequency_cm-1": {"0 to 50": 32, "50 to 100": 36, "100 to 150": 10, "150 to 200": 6, "200 to 250": 4, "250 to 300": 2, "300 to 350": 3, "350 to 400": 3, "over 400": 4}, "percent_of_heat_by_branch": {"1": 20, "2": 20, "3": 30, "4": 1, "5": 2, "6": 4, "7 to 30": 23}, "modes_that_carry_the_most_heat": [{"branch": 3, "at": "q = (1/9, 1/9, 1/9)", "equivalent_wavevectors": 8, "frequency_cm-1": 48, "speed_km_per_s": 5.8, "lifetime_ps": 27, "percent_of_heat": 7.6}, {"branch": 3, "at": "q = (1/3, 1/9, 1/9)", "equivalent_wavevectors": 24, "frequency_cm-1": 83, "speed_km_per_s": 4.7, "lifetime_ps": 18, "percent_of_heat": 7.2}, {"branch": 3, "at": "q = (2/9, 2/9, 0)", "equivalent_wavevectors": 12, "frequency_cm-1": 73, "speed_km_per_s": 5.0, "lifetime_ps": 21, "percent_of_heat": 5.3}, {"branch": 1, "at": "q = (2/9, 0, 0)", "equivalent_wavevectors": 6, "frequency_cm-1": 33, "speed_km_per_s": 3.4, "lifetime_ps": 66, "percent_of_heat": 4.5}, {"branch": 2, "at": "q = (2/9, 0, 0)", "equivalent_wavevectors": 6, "frequency_cm-1": 33, "speed_km_per_s": 3.4, "lifetime_ps": 66, "percent_of_heat": 4.5}, {"branch": 3, "at": "q = (2/9, 0, 0)", "equivalent_wavevectors": 6, "frequency_cm-1": 49, "speed_km_per_s": 5.2, "lifetime_ps": 22, "percent_of_heat": 3.6}, {"branch": 2, "at": "q = (1/3, 1/9, 1/9)", "equivalent_wavevectors": 24, "frequency_cm-1": 51, "speed_km_per_s": 2.9, "lifetime_ps": 17, "percent_of_heat": 2.7}, {"branch": 3, "at": "q = (2/9, 2/9, 2/9)", "equivalent_wavevectors": 8, "frequency_cm-1": 90, "speed_km_per_s": 4.6, "lifetime_ps": 20, "percent_of_heat": 2.5}], "heat_capacity_weighted_anharmonic_linewidth_percent_of_frequency": 1.6, "cubic_forces_at_classical_thermal_displacements_percent_of_harmonic": 15, "four_phonon_percent_of_heat_carrying_phonons_scattering": 6, "tunnelling_percent_of_conductivity": 4}, "ground_state": {"method": "r²SCAN", "program": "dft", "energy_above_hull_meV_per_atom": 0, "magnetic_order": "none"}, "notes_on_the_results": {"notes": ["The conductivity would be 7% higher without four-phonon scattering, and 1% lower in the relaxation-time approximation.", "Our own correction for the longest sound waves, which phono3py's mesh samples poorly, gives 13% of the conductivity.", "Tunnelling isn't calculated again for the mean values without four-phonon scattering, with one isotope of each element and in grains, but is held at 0.32 W/(m K).", "By the fitted force constants, the lowest optical mode at Γ is 123 cm⁻¹, with 100% of its kinetic energy on Ba; and the lowest mode of the waves that double the cell, at L, is 80 cm⁻¹, moving the atoms mostly across the wavevector, with 61% of its kinetic energy on Ba and 31% on W.", "A separate calculation of its harmonic spectrum, by frozen waves, found no imaginary mode at its own wavevectors."]}, "run_times": {"this_property": ["Drawing of randomly displaced supercells: 1 s on 4 vCPUs (AMD EPYC).", "r²SCAN single point, 40 runs: from 10 s (30 atoms, 12 k-points) to 32 s (50 atoms, 2×2×2 k-mesh) on 4 vCPUs (AMD EPYC), summing to 13 min.", "r²SCAN single point, 16 runs (50 atoms): from 9 s (12 k-points) to 11 s (9 k-points) on 16 vCPUs (AMD EPYC), summing to 2.5 min.", "r²SCAN DFPT permittivity and Born charges with their ground state (10 atoms, 4×4×4 k-mesh, further k-points of its own for the field's response): 10 s on 4 vCPUs (AMD EPYC).", "phono3py and FourPhonon, phonon Boltzmann transport with three-phonon scattering and randomly sampled four-phonon processes, after a fit of force constants to given forces (10 atoms, 729 three-phonon q-points): 46 s on 16 vCPUs (Intel Xeon).", "Together these used 1.8 vCPU-hours."]}}